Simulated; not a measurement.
{"film": "amorphous InGaZnO₄ (cooled at 3 K/ps)", "defect": "an oxygen vacancy", "method": "Plane-wave PAW DFT in VASP 6.6.1, with the potentials In_d, Ga_d_GW, Zn, O and H, at 450 eV, in a periodic amorphous cell of about 72 metal atoms, made self-consistent at the one k-point (¼, ¼, ¼). Each run begins with a rough one in PBEsol, which in a charged cell gives a BRMIX warning, as it starts from neutral atoms. Every run is a single point at a structure that r²SCAN relaxed in our DFT code, in a cell that a learned potential had quenched. A defect's structure is a minimum from a search about one site. It needn't be the lowest there, nor its charge the stable one. The cell has one defect for about 100 O, and a uniform background cancels any charge. Its O are matched to the perfect film's by the least movement, which also names any vacant site, and a distance from the defect is from the nearest of that site and its H. r²SCAN and LAK are meta-GGAs, and HSE06 is a screened hybrid. A shift is a core electron's binding energy, as XPS sees it, less its element's mean in the perfect cell. An initial-state shift has no hole, and is that of the depth of r²SCAN's 1s level, for the metals too. A shift with the hole comes from the cost in total energy of taking an electron from one atom's O 1s, In 3d, Ga 2p or Zn 2p shell and out of the cell, while the valence electrons relax, without spin, and the atoms and the other core electrons are held. That cost less the 1s level's depth is set against its mean over eight O, or two atoms of that metal, drawn at random from the perfect cell, and the difference is added to the initial-state shift. A defect's cell is aligned with the perfect one on the levels of the half of the atoms that lie furthest from the defect. The atoms described are any hydroxyl's O, the nearest metal to any H on metal and, where electrons are trapped, the nearby metal or pair of metals whose spheres gain most s electrons in r²SCAN. Beside an H, those must also match the metals that hold the electrons in our DFT code. If that leaves no O or no metal, the most changed one is added, which is that within 4 Å whose 1s level the defect moves most, up or down. In, Ga and Zn count as bonded to O within 2.65, 2.35 and 2.5 Å, and to H within 2.45, 2.2 and 2.25, and H to O within 1.3.", "film's_making": "The film is modelled by 8 cubic, periodic and stoichiometric cells of 168 atoms, with no surface and no hydrogen of their own. A learned potential cooled each from a melt, at 3 K/ps from 1,900 to 700 K, at no pressure. r²SCAN relaxed the cells to zero pressure, though a cube keeps a shear stress of about 1 GPa, and aged them: it put a vacancy (neutral, and +2) or a proton at each O, or a hydride beside each metal atom, relaxed, undid that and relaxed again, and kept any form that was over 0.04 eV lower with no O–O or metal–metal bond. A wider search can still find lower ones. A sputtered or ALD film isn't made so, and its structure may differ.", "known_errors": "An initial-state shift can have the wrong sign beside a defect: in our first 450 or so defects, r²SCAN's hole added 0.4 to 1.0 eV at a hydroxyl, and took 0.3 to 1.0 eV from a metal with trapped electrons, 0.2 ± 0.1 from a hydride's metal and 0.1 ± 0.2 from an O beside a vacancy. Beside a charged defect that was alone, with no free carriers, the shifts would be roughly 0.2 eV higher for each positive charge and lower for each negative one, which can be 100% of them, and that isn't added. The few drawn atoms leave the zero of the shifts with a hole unsure by about 0.04 eV, or 8% of a shift of 0.5 eV. In five defects' cells, a cutoff of 600 eV or four k-points moved r²SCAN's shifts by at most 0.01 eV, or 2% of their mean size. Between gases, such shifts were within about 5% of those of PySCF with all electrons, though each metal had only two or three gases. No larger cell was tried, and no second code has repeated a film.", "lab_check": "Against hydroxyls' measured O 1s shifts in eight crystalline hydroxides and oxyhydroxides, r²SCAN's were 14% (0.16 eV) off on average, mostly too small, which passes our bar of 25%. LAK's and HSE06's were 12% off. In amorphous InGaZnO₄, ZnGa₂O₄ and ZnAl₂O₄, seven separations of O 1s from a metal's line, less the same in that metal's own oxide, were 92% (0.23 eV) off in r²SCAN, which misses that bar, though the sources themselves scatter by 0.1 to 0.3 eV. The shifts of metal–metal bonds in GaSe and InSe had the right sign and were 33% too small, but are too few for a test. No shift at a vacancy or a hydride was checked.", "series": "XPS shifts: oxygen vacancies in amorphous InGaZnO₄ (cooled at 3 K/ps)", "cell": {"name": "cell 6, site 88", "atoms_with_no_defect": "In24 Ga24 Zn24 O96", "side_Å": 12.9, "film's_density_g/cm³": 5.88}, "charge": "0", "metals_about_the_vacant_site_in_the_perfect_film": "In2Zn2", "atoms_within_4_Å_of_the_defect_or_described_below,_by_their_numbers_in_this_cell,_xyz_in_Å": "the vacant site: 0.00 0.00 0.00; In 4: -0.62 1.65 0.67; In 10: 1.10 0.68 -1.39; Zn 63: -1.60 -1.31 0.67; Zn 65: 1.70 -1.39 0.80; O 163: -0.02 -1.88 1.58; O 76: -1.38 0.24 2.07; O 157: 2.76 0.21 0.01; O 122: -1.68 -1.90 -1.41; O 81: -2.56 1.59 -0.19; O 96: 1.59 -2.47 -0.83; O 145: -0.94 0.69 -2.98; O 159: 1.63 2.94 -0.47; Ga 41: -2.44 1.34 -1.99; Zn 64: -0.24 -0.15 3.58; O 134: -0.19 3.22 1.97; O 164: 2.53 -0.27 -2.80; In 20: -0.17 -3.47 -1.59; Zn 53: 3.22 2.13 0.54; O 155: 2.63 -1.57 2.50; O 151: 1.41 0.92 3.62", "atoms": [{"line": "O 1s of atom 76", "is": "the most changed O within 4 Å", "neighbours_(and_how_many_O_each_metal_has)": "Zn at 1.88 Å (4 O), Zn at 1.93 Å (4 O), Zn at 2.11 Å (4 O), In at 2.13 Å (3 O)", "from_the_defect_Å": 2.5, "in_the_perfect_film": "Zn at 1.85 Å (4 O), Zn at 1.92 Å (5 O), Zn at 2.07 Å (4 O), In at 2.13 Å (5 O)", "moved_from_there_Å": 0.29, "initial-state_shift_in_r²SCAN_eV": 0.23, "of_which_the_change_from_the_perfect_film_eV": 0.56, "shift_with_the_hole_eV": {"r²SCAN": 0.08, "LAK": 0.04, "HSE06": 0.09}}, {"line": "In 3d of atom 10", "is": "a metal with a share of the trapped electrons", "neighbours": "O at 2.22, 2.22, 2.25, 2.50 and 2.58 Å; nearest metal In at 2.86 Å", "from_the_defect_Å": 1.9, "in_the_perfect_film": "O at 2.07, 2.20, 2.21, 2.24, 2.25 and 2.30 Å; nearest metal Ga at 3.06 Å", "moved_from_there_Å": 0.21, "s_electrons_gained_in_r²SCAN": 0.14, "initial-state_shift_in_r²SCAN_eV": 0.9, "of_which_the_change_from_the_perfect_film_eV": 0.56, "shift_with_the_hole_eV": {"r²SCAN": 0.28, "LAK": 0.32, "HSE06": 0.27}}, {"line": "In 3d of atom 4", "is": "a metal with a share of the trapped electrons", "neighbours": "O at 2.07, 2.12 and 2.13 Å; nearest metal In at 2.86 Å", "from_the_defect_Å": 1.89, "in_the_perfect_film": "O at 2.06, 2.09, 2.12, 2.13 and 2.27 Å; nearest metal Zn at 3.04 Å", "moved_from_there_Å": 0.24, "s_electrons_gained_in_r²SCAN": 0.11, "initial-state_shift_in_r²SCAN_eV": 0.5, "of_which_the_change_from_the_perfect_film_eV": 0.53, "shift_with_the_hole_eV": {"r²SCAN": -0.05, "LAK": -0.08, "HSE06": -0.05}}], "other_atoms_within_4_Å": {"columns": "the atom (and its neighbours), its distance from the defect in Å, its initial-state shift in r²SCAN, and the change in that from the perfect film, in eV", "rows": ["Zn 63 (4 O) 2.18 0.54 0.59", "Zn 65 (4 O, was 5 O) 2.33 0.17 0.62", "O 163 (GaZn2, was GaZn3) 2.46 -0.44 0.17", "O 157 (In2Zn2) 2.76 0.35 0.27", "O 122 (In2GaZn, was In2Ga) 2.90 0.10 0.32", "O 81 (In2Ga) 3.02 0.10 0.04", "O 96 (InGaZn) 3.05 -0.04 0.25", "O 145 (In2Ga2, was In2Ga) 3.20 0.43 0.41", "O 159 (InGaZn2, was In2GaZn) 3.39 -0.18 -0.34", "Ga 41 (4 O) 3.42 0.13 0.22", "Zn 64 (4 O, was 5 O) 3.60 0.26 0.41", "O 134 (InZn3) 3.78 0.00 0.01", "O 164 (In4) 3.78 0.20 -0.20", "In 20 (5 O) 3.82 0.04 0.25", "Zn 53 (4 O) 3.90 0.03 -0.23", "O 155 (Ga2Zn) 3.95 0.11 0.01", "O 151 (GaZn3) 4.00 0.17 -0.16"]}, "initial-state_shifts_in_r²SCAN_of_the_cell's_95_O": {"mean_change_from_the_perfect_film_of_the_12_within_4_Å_eV": 0.11, "greatest_eV": {"here": 1.36, "at_the_same_sites_in_the_perfect_film": 0.91}, "number_over_+0.8_eV": {"here": 1, "at_the_same_sites_in_the_perfect_film": 2}}, "mean_seconds_for_one_hole_on_16_vCPUs,_with_the_last_two_starting_from_r²SCAN's_orbitals": {"the start in PBEsol": 242, "r²SCAN": 419, "LAK": 497, "HSE06": 2596}, "run_times": ["r²SCAN ground state, with core levels and field gradients, in VASP, 2 runs (167 to 168 atoms): 641 to 799 s each on 16 vCPUs (AMD EPYC).", "single points with a core hole in r²SCAN, then LAK, then HSE06, in VASP, 3 runs (167 atoms): 3,533 to 3,914 s each on 16 vCPUs (AMD EPYC).", "LAK ground state, with core levels and field gradients, in VASP (167 atoms): 698 s on 16 vCPUs (Intel Xeon).", "HSE06 ground state, with core levels and field gradients, in VASP (167 atoms): 3,661 s on 16 vCPUs (AMD EPYC)."]}